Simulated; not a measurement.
{"series": "As in place of the Si on the dangling bonds in a stack of Si₃N₄ on the polar faces of Al₀.₂₅Ga₀.₇₅N", "what_changes": "the site", "about": "These values are gathered from the members' own records, and the series may have further members that aren't given here. A pair of members is compared in the methods that have both. The methods disagree on it if two put it in opposite orders, each by more than any stated margin, and it's otherwise too close to tell if one is within that margin. Signs are counted likewise. A percentage is null where the mean size is within the margin. Agreement between methods doesn't show that they're right.", "quantities": [{"quantity": "the energy that passivation takes up, in eV, with atoms exchanged with their elements and the Fermi level at mid-gap in Al₀.₂₅Ga₀.₇₅N", "methods_and_checks": ["Plane-wave PAW DFT, with waves that fade out about a cutoff of 510 eV and end at 561, the one k-point (¼, ¼, ¼) and 0.01 eV of Gaussian smearing. The meta-GGA r²SCAN and the screened hybrid HSE06 each relaxed all the atoms, at a fixed lattice. The learned potential PET-MAD proposed the forms. Each defect is in its lowest held charge, and a group such as OH is whole unless a note says otherwise. A layer's band edges are calculated apart, in the same functional on a k-mesh, and lined up by the potential at its inner atoms. They are the bulk material's, and lack a thin layer's confinement, though a monolayer's are those of the lone sheet. A crystal's have r²SCAN's shift from spin–orbit coupling, which nothing else has, and a glass's lie in the tails of its bands. Against 10 measured activation energies of H₂'s reaction with dangling bonds and of the H's loss, with zero-point terms, HSE06 was 0.35 eV off on average (16% of their size). That missed our marks, but beat predicting no change between like cases. The others' mean misses were: HISS 0.36 eV (17%), r²SCAN 0.39 eV (18%). At the Si and Ge of a channel, its barriers counted from H₂ in the gas were on average 0.33 eV too low (21%), and its energies to free an H atom 0.48 eV too high (18%). Some of the measured barriers count from H₂ dissolved in the oxide, which could move that first error by 0.1 eV (6%) either way. Those are all in Si, SiGe, SiC or SiO₂, and no other material's, passivant's or step's energy was checked. r²SCAN's anharmonic X–H stretches were on average 2.6% from 12 measured ones, some of them on free surfaces. That failed our check, as it did no better between like cases than predicting no change. Against 10 measured levels of dangling bonds at Si and SiC under SiO₂, HSE06 was 0.58 eV off on average (28% of the gap). That failed our check, as it did no better between like cases than predicting no change. On Si its +1/0 levels were on average 0.31 eV too low (28%), and its 0/−1 levels 0.13 eV too high (12%). On SiC those of a C adatom over a second-layer C, which may not be the measured centre, were 2.01 eV too high (62%). On the hollow site, which was tried afterwards, its +1/0 level was 0.43 eV too low (13%), and its 0/−1 level 0.92 eV too high (28%). Against 46 measured levels of main-group defects in bulk crystals, placed in the middle of such stacks' channels, HSE06 gave a value for 43, and was 0.13 eV off on average (7% of the gap). That missed our marks, but beat predicting no change between like cases. Against 24 measured levels of transition metals placed likewise, HSE06 was 0.18 eV off on average (13% of the gap). That passed our check. Against 9 measured levels in insulators, which are less surely assigned, HSE06 gave a value for 7, and was 0.54 eV off on average (8% of the insulator's calculated gap), mostly too low. That missed our marks, but beat predicting no change between like cases. Against 36 measured valence offsets at insulators, HSE06 was 0.73 eV off on average (36% of their size), mostly too low. That missed our marks, but beat predicting no change between like cases. HSE06's isotropic hyperfine couplings were a median of 22% from 9 measured ones. That missed our marks, but beat predicting no change between like cases. For Si₃N₄ on the polar faces of Al₀.₂₅Ga₀.₇₅N, the HSE06 barrier for holes from Al₀.₂₅Ga₀.₇₅N into amorphous Si₃N₄, at its (0001) face, is 0.83 eV (19% of the latter layer's calculated gap) under one laboratory's measurement. For Si₃N₄ on the polar faces of Al₀.₂₅Ga₀.₇₅N, the HSE06 barrier for electrons from Al₀.₂₅Ga₀.₇₅N into amorphous Si₃N₄, at its (0001) face, is 0.70 eV (94%) over one laboratory's measurement. At the nitride's K centre (a dangling bond on Si with three N behind it), HSE06 had the neutral's spin on that Si, as measured, at 6 of 6 sites, and the measured negative U at 2 of 6 sites (with no value at 1). The mean of its two levels was 1.22 eV too low (27% of the gap). This is no independent check. "], "members": [{"member": "a dangling bond on Si, backed by three N, at H166, 5.1 Å into the amorphous Si₃N₄ from interface 2, the N face, (000-1), of Al₀.₂₅Ga₀.₇₅N under Si₃N₄", "HSE06": 0.9, "HISS": 1.0, "r²SCAN": 1.01}, {"member": "a dangling bond on Si, backed by three N, at H168, 1.0 Å into the amorphous Si₃N₄ from interface 2, the N face, (000-1), of Al₀.₂₅Ga₀.₇₅N under Si₃N₄", "note": "At mid-gap HSE06 has the charge +1 when bare, and 0 with the passivant. With the passivant: In HSE06's charge +1 every held start rebonded, so that the defect left the site at which it was made, or spread into the glass. A level to a charge that stayed includes that rearrangement, which needn't be undone when the carrier returns.", "HSE06": 2.47, "HISS": 2.51, "r²SCAN": 2.29}], "agreement": {"margin": 0.05, "all methods": {"on_each_member's_sign": {"agree": 2, "disagree": 0}, "on_each_pair's_order": {"agree": 1, "disagree": 0}}, "HISS against HSE06": {"on_each_member's_sign": {"agree": 2, "disagree": 0}, "on_each_pair's_order": {"agree": 1, "disagree": 0}, "mean_difference": 0.07, "mean_absolute_difference_as_percent_of_the_mean_size": 4.2, "mean_absolute_difference_in_changes_between_members_as_percent_of_their_mean_size": 3.8}, "r²SCAN against HSE06": {"on_each_member's_sign": {"agree": 2, "disagree": 0}, "on_each_pair's_order": {"agree": 1, "disagree": 0}, "mean_difference": -0.035, "mean_absolute_difference_as_percent_of_the_mean_size": 8.6, "mean_absolute_difference_in_changes_between_members_as_percent_of_their_mean_size": 18.5}}}, {"quantity": "the level 0/−1 with the passivant, in eV over the valence edge of Al₀.₂₅Ga₀.₇₅N", "methods_and_checks": ["Plane-wave PAW DFT, with waves that fade out about a cutoff of 510 eV and end at 561, the one k-point (¼, ¼, ¼) and 0.01 eV of Gaussian smearing. The meta-GGA r²SCAN and the screened hybrid HSE06 each relaxed all the atoms, at a fixed lattice. The learned potential PET-MAD proposed the forms. Each defect is in its lowest held charge, and a group such as OH is whole unless a note says otherwise. A layer's band edges are calculated apart, in the same functional on a k-mesh, and lined up by the potential at its inner atoms. They are the bulk material's, and lack a thin layer's confinement, though a monolayer's are those of the lone sheet. A crystal's have r²SCAN's shift from spin–orbit coupling, which nothing else has, and a glass's lie in the tails of its bands. Against 10 measured activation energies of H₂'s reaction with dangling bonds and of the H's loss, with zero-point terms, HSE06 was 0.35 eV off on average (16% of their size). That missed our marks, but beat predicting no change between like cases. The others' mean misses were: HISS 0.36 eV (17%), r²SCAN 0.39 eV (18%). At the Si and Ge of a channel, its barriers counted from H₂ in the gas were on average 0.33 eV too low (21%), and its energies to free an H atom 0.48 eV too high (18%). Some of the measured barriers count from H₂ dissolved in the oxide, which could move that first error by 0.1 eV (6%) either way. Those are all in Si, SiGe, SiC or SiO₂, and no other material's, passivant's or step's energy was checked. r²SCAN's anharmonic X–H stretches were on average 2.6% from 12 measured ones, some of them on free surfaces. That failed our check, as it did no better between like cases than predicting no change. Against 10 measured levels of dangling bonds at Si and SiC under SiO₂, HSE06 was 0.58 eV off on average (28% of the gap). That failed our check, as it did no better between like cases than predicting no change. On Si its +1/0 levels were on average 0.31 eV too low (28%), and its 0/−1 levels 0.13 eV too high (12%). On SiC those of a C adatom over a second-layer C, which may not be the measured centre, were 2.01 eV too high (62%). On the hollow site, which was tried afterwards, its +1/0 level was 0.43 eV too low (13%), and its 0/−1 level 0.92 eV too high (28%). Against 46 measured levels of main-group defects in bulk crystals, placed in the middle of such stacks' channels, HSE06 gave a value for 43, and was 0.13 eV off on average (7% of the gap). That missed our marks, but beat predicting no change between like cases. Against 24 measured levels of transition metals placed likewise, HSE06 was 0.18 eV off on average (13% of the gap). That passed our check. Against 9 measured levels in insulators, which are less surely assigned, HSE06 gave a value for 7, and was 0.54 eV off on average (8% of the insulator's calculated gap), mostly too low. That missed our marks, but beat predicting no change between like cases. Against 36 measured valence offsets at insulators, HSE06 was 0.73 eV off on average (36% of their size), mostly too low. That missed our marks, but beat predicting no change between like cases. HSE06's isotropic hyperfine couplings were a median of 22% from 9 measured ones. That missed our marks, but beat predicting no change between like cases. For Si₃N₄ on the polar faces of Al₀.₂₅Ga₀.₇₅N, the HSE06 barrier for holes from Al₀.₂₅Ga₀.₇₅N into amorphous Si₃N₄, at its (0001) face, is 0.83 eV (19% of the latter layer's calculated gap) under one laboratory's measurement. For Si₃N₄ on the polar faces of Al₀.₂₅Ga₀.₇₅N, the HSE06 barrier for electrons from Al₀.₂₅Ga₀.₇₅N into amorphous Si₃N₄, at its (0001) face, is 0.70 eV (94%) over one laboratory's measurement. At the nitride's K centre (a dangling bond on Si with three N behind it), HSE06 had the neutral's spin on that Si, as measured, at 6 of 6 sites, and the measured negative U at 2 of 6 sites (with no value at 1). The mean of its two levels was 1.22 eV too low (27% of the gap). This is no independent check. "], "members": [{"member": "a dangling bond on Si, backed by three N, at H166, 5.1 Å into the amorphous Si₃N₄ from interface 2, the N face, (000-1), of Al₀.₂₅Ga₀.₇₅N under Si₃N₄", "HSE06": 3.02, "HISS": 3.52, "TASK": 2.58, "r²SCAN": 2.3}, {"member": "a dangling bond on Si, backed by three N, at H168, 1.0 Å into the amorphous Si₃N₄ from interface 2, the N face, (000-1), of Al₀.₂₅Ga₀.₇₅N under Si₃N₄", "note": "With the passivant: In HSE06's charge +1 every held start rebonded, so that the defect left the site at which it was made, or spread into the glass. A level to a charge that stayed includes that rearrangement, which needn't be undone when the carrier returns.", "HSE06": 3.5, "HISS": 3.87, "TASK": 3.26, "r²SCAN": 2.83}], "agreement": {"margin": 0.05, "HISS against HSE06": {"on_each_member's_sign": {"agree": 2, "disagree": 0}, "on_each_pair's_order": {"agree": 1, "disagree": 0}, "mean_difference": 0.435, "mean_absolute_difference_as_percent_of_the_mean_size": 13.3, "mean_absolute_difference_in_changes_between_members_as_percent_of_their_mean_size": 27.1}, "TASK against HSE06": {"on_each_member's_sign": {"agree": 2, "disagree": 0}, "on_each_pair's_order": {"agree": 1, "disagree": 0}, "mean_difference": -0.34, "mean_absolute_difference_as_percent_of_the_mean_size": 10.4, "mean_absolute_difference_in_changes_between_members_as_percent_of_their_mean_size": 41.7}, "r²SCAN against HSE06": {"on_each_member's_sign": {"agree": 2, "disagree": 0}, "on_each_pair's_order": {"agree": 1, "disagree": 0}, "mean_difference": -0.695, "mean_absolute_difference_as_percent_of_the_mean_size": 21.3, "mean_absolute_difference_in_changes_between_members_as_percent_of_their_mean_size": 10.4}}}, {"quantity": "the level −1/−2 with the passivant, in eV over the valence edge of Al₀.₂₅Ga₀.₇₅N", "methods_and_checks": ["Plane-wave PAW DFT, with waves that fade out about a cutoff of 510 eV and end at 561, the one k-point (¼, ¼, ¼) and 0.01 eV of Gaussian smearing. The meta-GGA r²SCAN and the screened hybrid HSE06 each relaxed all the atoms, at a fixed lattice. The learned potential PET-MAD proposed the forms. Each defect is in its lowest held charge, and a group such as OH is whole unless a note says otherwise. A layer's band edges are calculated apart, in the same functional on a k-mesh, and lined up by the potential at its inner atoms. They are the bulk material's, and lack a thin layer's confinement, though a monolayer's are those of the lone sheet. A crystal's have r²SCAN's shift from spin–orbit coupling, which nothing else has, and a glass's lie in the tails of its bands. Against 10 measured activation energies of H₂'s reaction with dangling bonds and of the H's loss, with zero-point terms, HSE06 was 0.35 eV off on average (16% of their size). That missed our marks, but beat predicting no change between like cases. The others' mean misses were: HISS 0.36 eV (17%), r²SCAN 0.39 eV (18%). At the Si and Ge of a channel, its barriers counted from H₂ in the gas were on average 0.33 eV too low (21%), and its energies to free an H atom 0.48 eV too high (18%). Some of the measured barriers count from H₂ dissolved in the oxide, which could move that first error by 0.1 eV (6%) either way. Those are all in Si, SiGe, SiC or SiO₂, and no other material's, passivant's or step's energy was checked. r²SCAN's anharmonic X–H stretches were on average 2.6% from 12 measured ones, some of them on free surfaces. That failed our check, as it did no better between like cases than predicting no change. Against 10 measured levels of dangling bonds at Si and SiC under SiO₂, HSE06 was 0.58 eV off on average (28% of the gap). That failed our check, as it did no better between like cases than predicting no change. On Si its +1/0 levels were on average 0.31 eV too low (28%), and its 0/−1 levels 0.13 eV too high (12%). On SiC those of a C adatom over a second-layer C, which may not be the measured centre, were 2.01 eV too high (62%). On the hollow site, which was tried afterwards, its +1/0 level was 0.43 eV too low (13%), and its 0/−1 level 0.92 eV too high (28%). Against 46 measured levels of main-group defects in bulk crystals, placed in the middle of such stacks' channels, HSE06 gave a value for 43, and was 0.13 eV off on average (7% of the gap). That missed our marks, but beat predicting no change between like cases. Against 24 measured levels of transition metals placed likewise, HSE06 was 0.18 eV off on average (13% of the gap). That passed our check. Against 9 measured levels in insulators, which are less surely assigned, HSE06 gave a value for 7, and was 0.54 eV off on average (8% of the insulator's calculated gap), mostly too low. That missed our marks, but beat predicting no change between like cases. Against 36 measured valence offsets at insulators, HSE06 was 0.73 eV off on average (36% of their size), mostly too low. That missed our marks, but beat predicting no change between like cases. HSE06's isotropic hyperfine couplings were a median of 22% from 9 measured ones. That missed our marks, but beat predicting no change between like cases. For Si₃N₄ on the polar faces of Al₀.₂₅Ga₀.₇₅N, the HSE06 barrier for holes from Al₀.₂₅Ga₀.₇₅N into amorphous Si₃N₄, at its (0001) face, is 0.83 eV (19% of the latter layer's calculated gap) under one laboratory's measurement. For Si₃N₄ on the polar faces of Al₀.₂₅Ga₀.₇₅N, the HSE06 barrier for electrons from Al₀.₂₅Ga₀.₇₅N into amorphous Si₃N₄, at its (0001) face, is 0.70 eV (94%) over one laboratory's measurement. At the nitride's K centre (a dangling bond on Si with three N behind it), HSE06 had the neutral's spin on that Si, as measured, at 6 of 6 sites, and the measured negative U at 2 of 6 sites (with no value at 1). The mean of its two levels was 1.22 eV too low (27% of the gap). This is no independent check. "], "members": [{"member": "a dangling bond on Si, backed by three N, at H166, 5.1 Å into the amorphous Si₃N₄ from interface 2, the N face, (000-1), of Al₀.₂₅Ga₀.₇₅N under Si₃N₄", "HSE06": 3.57, "HISS": 4.13, "TASK": 3.27, "r²SCAN": 3.0}, {"member": "a dangling bond on Si, backed by three N, at H168, 1.0 Å into the amorphous Si₃N₄ from interface 2, the N face, (000-1), of Al₀.₂₅Ga₀.₇₅N under Si₃N₄", "note": "With the passivant: In HSE06's charge +1 every held start rebonded, so that the defect left the site at which it was made, or spread into the glass. A level to a charge that stayed includes that rearrangement, which needn't be undone when the carrier returns.", "HSE06": 3.59, "HISS": 4.06, "TASK": 3.43, "r²SCAN": 3.1}], "agreement": {"margin": 0.05, "HISS against HSE06": {"on_each_member's_sign": {"agree": 2, "disagree": 0}, "on_each_pair's_order": {"agree": 0, "disagree": 0, "too_close_to_tell": 1}, "mean_difference": 0.515, "mean_absolute_difference_as_percent_of_the_mean_size": 14.4, "mean_absolute_difference_in_changes_between_members_as_percent_of_their_mean_size": null}, "TASK against HSE06": {"on_each_member's_sign": {"agree": 2, "disagree": 0}, "on_each_pair's_order": {"agree": 0, "disagree": 0, "too_close_to_tell": 1}, "mean_difference": -0.23, "mean_absolute_difference_as_percent_of_the_mean_size": 6.4, "mean_absolute_difference_in_changes_between_members_as_percent_of_their_mean_size": null}, "r²SCAN against HSE06": {"on_each_member's_sign": {"agree": 2, "disagree": 0}, "on_each_pair's_order": {"agree": 0, "disagree": 0, "too_close_to_tell": 1}, "mean_difference": -0.53, "mean_absolute_difference_as_percent_of_the_mean_size": 14.8, "mean_absolute_difference_in_changes_between_members_as_percent_of_their_mean_size": null}}}]}